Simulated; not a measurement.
{"formula": "Rb2SnSbH", "space_group": "P2_1/m", "property": "refractive index and optical absorption", "method": {"name": "r²SCAN+rVV10 by independent particles, moved to HSE06's gap, without excitons, local fields, phonons or spin–orbit coupling", "program": "dft", "known_error": "In our tests on 54 crystals with direct gaps over 1.2 eV, it missed the refractive index measured below the gap by 3% on average, while Abbe numbers were about a quarter too high, and absorption near the edge was often only half the measured."}, "notes": ["If p, d or f levels of Sb form a band edge, spin–orbit coupling mixes them, which can brighten a weak or forbidden transition, though not one that parity forbids, and can shrink the spread between polarisations.", "Coordinates of k are in the reciprocal axes of the conventional cell.", "The remaining notes are on the crystal's structure and ground state.", "Without spin–orbit coupling, a narrow gap in r²SCAN+rVV10 of a compound of Sb, Te, Hg or Tl can be too wide as well as too narrow."], "caution": "Some of these results are doubtful; see the notes after them.", "values": {"refractive_index_at_long_wavelengths": 2.57, "electronic_permittivity": 6.63, "refractive_index_at_589_nm": 3.2, "refractive_index_at_589_nm_by_polarisation": {"at 50° from a": 2.48, "at 38° from c": 2.84, "along b": 4.06}, "birefringence_at_long_wavelengths": 0.663, "birefringence_at_589_nm": 1.577, "abbe_number": null, "onset_of_direct_absorption_at_1_per_μm_eV": 1.16, "onset_above_band_gap_eV": 0.23, "onset_of_direct_absorption_at_10_per_μm_eV": 2.24, "direct_absorption_at_589_nm_per_μm": 4.6, "efficiency_of_an_ideal_solar_cell_0.5_μm_thick_by_direct_absorption_percent": 24.0}, "structure": {"cell": {"a": 7.091, "b": 4.464, "c": 11.079, "beta": 101.72}, "sites": [["Rb", "2e", 0.2029, 0.25, 0.4124], ["Rb", "2e", 0.7089, 0.25, 0.934], ["Sn", "2e", 0.6682, 0.25, 0.3122], ["Sb", "2e", 0.1593, 0.25, 0.7937], ["H", "2e", 0.4315, 0.25, 0.2075]], "relaxed_in": "r²SCAN+rVV10", "starting_structure": "a calculated one from the Alexandria database"}, "ground_state": {"method": "r²SCAN+rVV10", "program": "dft", "energy_above_hull_meV_per_atom": 0, "magnetic_order": "none"}, "notes_on_the_results": {"notes": ["Every transition is moved up by 0.26 eV, which makes the least direct gap 0.93 eV, as in HSE06. That is also its band gap.", "The transition across r²SCAN+rVV10's least direct gap, at the zone-boundary point k = (0.5, 0, −0.5), is weak: its Kane energy 2|p|²/m is 0.62 eV, as a mean over polarisations. The first transition at that point whose mean Kane energy is 1 eV or more lies 1.26 eV higher.", "Some polarisation reaches 1 per μm at 0.94 eV, and at 1.90 eV all of them do, a spread of 0.95 eV. The first polarisation lies at 12° from c and the last along b, 90° apart.", "Up to 8 eV, the mean ε₂, smoothed by 0.1 eV, has peaks of 8.8 at 2.9 eV and 8.0 at 4.2 eV.", "Light of 589 nm lies above the direct gap, so the index there is the real part of a complex one, which we haven't tested and which can change fast with the wavelength. The mean index rises by 0.3318 from 656 to 486 nm, for an Abbe number of 6.6, which doesn't count, since the crystal absorbs at or near those wavelengths.", "Sunlight (AM1.5G) offers 51.8 mA/cm² above the band gap of 0.93 eV, of which a film 500 nm thick on a mirror, with no reflection at its front, absorbs 41.0. With only the radiative loss of a perfect absorber with that gap, a film's efficiency would be 24.0%.", "The onsets share the error of HSE06's gap. In our tests on 27 semiconductors to which it gave under 1 eV, HSE06 missed the measured gap by 0.2 eV on average."]}, "run_times": {"this_property": ["HSE06 single point with band energies (10 atoms, 50 k-points, bands at 3 k-points): 9 s on 16 vCPUs (AMD EPYC).", "r²SCAN+rVV10 single point with independent-particle optics (10 atoms, 100 k-points, 50-point k-mesh for the optics, 107 bands, k·p interpolation between the k-points): 57 s on 4 vCPUs (Intel Xeon).", "r²SCAN+rVV10 single point with independent-particle optics (10 atoms, 100 k-points, 1 k-point for the optics, 18 empty bands): 37 s on 4 vCPUs (Intel Xeon).", "Together these used 8.7 vCPU-minutes."]}}